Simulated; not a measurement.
{"formula": "GeO2", "space_group": "P4_2/mnm", "property": "point defect", "of": {"defect": "Cl on O's site"}, "method": {"name": "r²SCAN supercell at one k-point, searched from several starting structures in PBEsol, relaxed in VASP, given its energies by single points in our DFT code, corrected for its size, and set against HSE06's band edges, with VASP's changes of energy in a larger supercell of 234 atoms", "program": "VASP 6.6.1 for the supercells' structures, with our DFT code for their energies, our DFT code for the band edges and the permittivity, and pydefect 0.10.1 for the correction", "known_error": "Twenty donors' levels were 0.15 eV from measured ones on average, but the seven deeper than 0.1 eV were 0.4 off and the worst 1.4; formation energies were 0.5 eV off for Schottky and Frenkel pairs, nearly all in halides, and a like calculation of neutral oxygen vacancies was 0.8 eV off; those tests had no larger supercell. All those tests but the oxygen vacancies' had VASP's energies for the supercells, and not our DFT code's. The cells weren't relaxed again in our DFT code, which would usually change the energies only slightly."}, "notes": ["Charges from +1 to −1 were calculated, in a supercell of 96 atoms whose images lie 10.5 Å apart. There, at one mean-value k-point, away from Γ, VASP relaxed eight defect structures with PBEsol, and then, with r²SCAN, the best at each charge that the defect held. A relaxation stops, often at its first step in the second functional, once it is predicted to gain under 4 meV more in the first or 8 meV in the second, and that gain is counted. One that runs out of steps may have up to 50 meV left. The size correction (after Kumagai and Oba) uses a static permittivity of 10.4 to 14.1 by axis.", "Cl₂ and O₂ are taken as no richer than at 1000 K and 1 bar, and all else is at 0 K.", "The remaining notes are on the crystal's structure and ground state.", "The gap in r²SCAN is typically 20 to 30% too narrow, by our tests."], "caution": "Some of these results are doubtful; see the notes after them.", "structure": {"cell": {"a": 4.411, "c": 2.87}, "sites": [["Ge", "2a", 0, 0, 0], ["O", "4f", 0.306, 0.306, 0]], "relaxed_in": "r²SCAN", "starting_structure": "a measured one from the Crystallography Open Database"}, "values": {"host_band_gap_eV": 3.73, "stable_charges": [1, 0], "further_charges_may_be_stable": true, "transition_levels": [{"charges": "+1/0", "above_valence_band_eV": 3.71, "below_conduction_band_eV": 0.02, "kind": "shallow donor"}], "formation_energy_with_fermi_level_at_valence_band_top_eV": {"+1": 0.98, "0": 4.7}, "formation_energy_with_fermi_level_in_mid_gap_eV": 2.85, "growth_for_these_energies": {"favours_the_defect": "most", "chemical_potentials_from_elements_at_0_K_eV": {"Cl": -1.37, "O": -2.73}, "in_equilibrium_with": ["elemental Ge", "solid GeCl₄ from the Materials Project"]}}, "ground_state": {"method": "r²SCAN", "program": "our DFT code", "energy_above_hull_meV_per_atom": 0, "magnetic_order": "none"}, "notes_on_the_results": {"notes": ["Aligned by the mean electrostatic potential, HSE06's valence-band top lies 0.93 eV below r²SCAN's, and its conduction-band bottom 0.32 eV above r²SCAN's, whose gap is 2.48 eV with the supercell's settings. Unless it is said below, a deep level stays put while those edges move, so its depth changes by that edge's shift.", "The formation energies and levels are from single points in our DFT code with r²SCAN, at the same k-point, on the structures that VASP relaxed: the perfect cell's and the defect's at a charge of +1. The elements' energies are our DFT code's too, as the chemical potentials are. The structures, the spins, the orbitals that decide which states count, the band masses and the changes in the larger supercell are VASP's. So are r²SCAN's own gap and band edges above.", "With r²SCAN, VASP also relaxed the states that are stable or nearly so in a larger supercell, of 234 atoms whose images lie 13.5 Å apart, and corrected them likewise. That changed their energies by −0.08 eV at +1. The results include those changes, while the structures and any other state's energy are the first cell's. Counting from the valence-band top, the first cell alone gave (+1/0) shallow, about 0.022 eV from the conduction-band bottom by a hydrogen-like model.", "The level (+1/0) is shallow: no deeper state of its electron was found by a search that began in PBEsol, and a hydrogen-like model with a calculated band mass of 0.27 free-electron masses binds it by roughly 0.022 eV.", "At a charge of +1, it has 3 Ge at 2.17 Å and 1 O at 2.56 Å, where O had 3 Ge at 1.88 to 1.91 Å and 1 O at 2.42 Å.", "At a charge of −1 each of the search's usual starting structures that settled in PBEsol left the extra electrons in its conduction band, which lies too low, or just below it, in an orbital that reaches far from the defect. In the perfect supercell, the best of nine other k-points puts the lowest empty level 0.81 eV higher than the usual one does. So four distorted starting structures were relaxed again at that k-point, whose total energies can't be set against the usual one's. None gave a settled structure with those electrons localised below the usual k-point's conduction band. A DX centre isn't ruled out.", "Only the nearest neighbours are listed, so longer bonds may be left out. HSE06 often makes so wide a gap too narrow, by a few tenths of an eV or, in the widest, by over 2 eV, so levels may lie further from one edge or both than is given, and one just inside the true gap may be missed. The edges' error also passes into the formation energies of charged states, and of those with a shallow or localised carrier."]}, "run_times": {"this_property": ["Our DFT code, r²SCAN single point, 3 runs: from 4 s (6 atoms, 160 k-points) to 53 s (96 atoms, 1 k-point) on 4 vCPUs, summing to 81 s.", "Our DFT code, HSE06 single point (6 atoms, 200 k-points): 10 s on 16 vCPUs (AMD EPYC).", "Our DFT code, r²SCAN single point with band energies (6 atoms, 490 k-points, bands at 4 k-points): 6 s on 4 vCPUs (AMD EPYC).", "Our DFT code, r²SCAN DFPT Γ-point phonons, permittivity and Born charges with their ground state (6 atoms, 250 k-points, 250-point k-mesh for the density and further k-points of its own for the field's response): 24 s on 4 vCPUs (AMD EPYC).", "pydefect, finite-size charge corrections, 10 runs: 2 to 3 s each on 4 vCPUs (AMD EPYC), summing to 22 s.", "Its runs, timed or not, include those on the perfect crystal, and any on an element, but not those behind its hull of competing phases."]}}